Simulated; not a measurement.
{"kind": "the pinning of a ferroelectric domain wall by a point defect", "material": "HfO₂", "phase": "the polar orthorhombic phase (Pca2₁), with its long axis a, its polar and spacer layers of oxygen stacked along b, and its polar axis c. Its non-polar parent is taken as the cubic fluorite", "condition": "on its own relaxed lattice", "wall": "180° wall on (010), with the tetragonal pattern reversed and the polar layers in register, which is locally Pbca", "domains": "B is A under the operation (a,b,−c) about a cation's site of the cubic fluorite. The tetragonal pattern is the oxygen columns' alternating shift along a.", "route": "As the wall moves, the threefold oxygens pass through the cations' plane, into the next tetrahedron along c. A layer that is half switched shears towards the monoclinic phase, and isn't counted as a form of this wall.", "defect": "Sr in place of Hf paired with a vacancy of O, neutral", "site": "at (0, 0, 0) and (0.25, −0.25, 0.25) of the non-polar parent's cell. The oxygen's site has 3 cation neighbours in A and 3 in B", "method": "Plane-wave PAW DFT at 0 K, with no applied field and no zero-point energy, in our DFT code, whose builds are named with the runs below. The main method is r²SCAN+rVV10, on whose forces the structures were relaxed. The periodic cell has 168 sites and two walls, and is 35 Å long. Its vectors are held at the clean cell's, midway through a step. The defect repeats every 7.3 Å along the wall, one to 53 Å², and every energy is for that area. One wall was put at 4 places, 5.0 Å apart. At each, the defect began on its own site, wherever the switching had carried that, and its diffusion wasn't searched. Deep in a domain the defect lies 11.9 Å or more from either wall. Each time DFT relaxed it, the learned potential PET-MAD then relaxed 11 shaken copies, and DFT tried the lowest other forms that it found, and those from the wall's other places, if any. PET-MAD also relaxed up to 22 starts each time with one nearby oxygen moved by about 1 Å. DFT tried up to three low forms from those, and any like forms from the other places, short of a hop, which lowered none of the structures. Switching carries one part of the defect along, and a wall that leaves it behind wasn't calculated. A wall's stated distance leaves out any slide or lean of under a fifth of a step. At its lowest place, the host's moves and any empty site count from a clean cell whose wall lies only about there, which can shift them by 0.1 Å or more. A climbing elastic band joins each place to the next. It began on the clean wall's path, and on another too where PET-MAD found a lower one from other orders of the moving rows. The values in r²SCAN, PBEsol, LDA and HSE06 are single points on the main method's structures, stretched to each one's own lattice, which tend to agree better than separate relaxations would. Our DFT code's energies are on a shifted 2×2×1 k-mesh, at a cutoff of 540 eV (510 in HSE06). Its search for lower electronic states was on for each of those points, which were closed shells, without spin.", "numerical_checks": "For 55 cases in AlN, GaN and ZnO, a cell of 1.5 or 2 times the area, with longer columns, changed 54 bindings by 0.012 eV on average (7% of their mean size, and 0.15 eV at most, though some under 0.04 eV rose by half or more), and one by 0.22 eV, or 46% (GaN's N vacancy with a charge of +3, which took another form in the wider cell). But the barrier through the defect, less the clean wall's, fell in 46 of the 47 that have one, on average by about 100% of its mean size, and in nine enough to change its sign. For three defects in PbTiO₃, at 2.25 times the area, those two changes were 27% and 87%. For six at HfO₂'s Pbca wall, at twice the area, they were 7% and 104%, and for a charged vacancy the second changed sign. At another of HfO₂'s (010) walls three bindings fell by 8 to 38%, most for a charged vacancy that had held the wall partway through a step. So barriers, and such bindings, hold only for the cell that is named. Other walls of fluorites, and the niobates, hadn't been compared so. In 16 cases VASP's bindings on the same structures differed by 4% on average. Three times as many shaken copies changed none of 15 defects in AlN, HfO₂ and PbTiO₃ by over 1 meV, but shakes can miss a lower form altogether. Only fluorites can have had such starts, and the method says if they did. ", "series": ["The 180° wall on (010), with the tetragonal pattern reversed and the polar layers in register, which is locally Pbca, moving so that the threefold oxygens pass through the cations' plane, into the next tetrahedron along c, in HfO₂, on its own relaxed lattice, with a defect at (0, 0, 0) and (0.25, −0.25, 0.25) of the non-polar parent's cell, in a supercell of 168 sites, changing the defect", "The 180° wall on (010), with the tetragonal pattern reversed and the polar layers in register, which is locally Pbca, moving so that the threefold oxygens pass through the cations' plane, into the next tetrahedron along c, with Sr in place of a cation paired with a vacancy of O, neutral, at (0, 0, 0) and (0.25, −0.25, 0.25) of the non-polar parent's cell, in a supercell of 168 sites, changing the crystal"], "lab_check": "No measured wall energy, barrier or binding energy was found for HfO₂ or ZrO₂, so these values are unchecked. Of the first twelve 180° walls calculated in Hf₀.₅Zr₀.₅O₂, the main method's lowest is the one that is locally Pbca, which is the one that has been imaged (PMC8814215). That is a weak test, since earlier calculations agree. A preprint's line scans find more La at two of HfO₂'s walls than in the domains (arXiv:2603.15041), and our mark, set beforehand, was that La paired with a vacancy binds by over 0.05 eV at more than half of the walls. It does so at four of the six that were calculated, one of them by only 0.07 eV, and the other two give no binding, since the vacancy hops. That too is weak, as it tests only a sign, and our rule for telling a hop was settled after those runs.", "frame": "The wall lies in the xy plane, with the domain A above it and B below, and a step moves it upwards, so that B grows. From the non-polar parent, A's cations are shifted against its anions towards +x, and B's towards −x, and at a 90° wall both towards +z as well. A row is a line of atoms along x.", "meanings": "The binding energy is how far the lowest of the wall's places lies below the defect deep in the domain that it prefers. It's about zero or negative for a defect that repels the wall. It's counted from the named site, and another may be far lower even in a domain. The highest climb is the largest rise from any place to a later one as the wall passes, where steps beyond those calculated are taken to have the clean barrier.", "clean_wall's_barrier_eV": {"r²SCAN+rVV10": 0.826, "r²SCAN": 0.856, "PBEsol": 0.806, "LDA": 0.84, "HSE06": 0.93}, "as_the_wall_passes": {"states": ["defect deep in A", "wall 8.1 Å below the pair's middle", "top of band 1", "wall 3.1 Å below the pair's middle", "top of band 2", "wall 1.9 Å above the pair's middle", "top of band 3", "wall 6.9 Å above the pair's middle", "defect deep in B"]}, "in_r²SCAN+rVV10": {"clean_wall_energy_mJ_per_m2": -39, "single_domain": {"lattice_Å": {"a": 5.231, "b": 5.018, "c": 5.043}, "change_of_polarisation_as_the_wall_passes_by_Berry_phases_µC_per_cm2": 136.1}, "deep_in_A": {"Sr in place of Hf": {"distances_to_the_nearest_counter_ions_Å": [2.23, 2.28, 2.38, 2.42, 2.42, 2.45, 3.12, 3.26], "Bader_charge": 1.57}, "a vacancy of O": {"distances_of_the_nearest_counter_ions_from_the_empty_site_Å": [2.09, 2.33, 2.42, 3.27]}, "from_the_first_part_to_the_second_Å": [0.62, 1.77, -0.93], "furthest_move_of_a_host_atom": "Hf, by 0.30 Å"}, "deep_in_B": {"Sr in place of Hf": {"distances_to_the_nearest_counter_ions_Å": [2.23, 2.28, 2.38, 2.42, 2.42, 2.45, 3.12, 3.26], "Bader_charge": 1.57}, "a vacancy of O": {"distances_of_the_nearest_counter_ions_from_the_empty_site_Å": [2.1, 2.33, 2.42, 3.26]}, "from_the_first_part_to_the_second_Å": [-0.63, 1.77, -0.93], "furthest_move_of_a_host_atom": "Hf, by 0.30 Å"}, "at_the_lowest_of_the_wall's_places": {"Sr in place of Hf": {"distances_to_the_nearest_counter_ions_Å": [2.24, 2.28, 2.38, 2.41, 2.42, 2.48, 3.1, 3.29], "Bader_charge": 1.57}, "a vacancy of O": {"distances_of_the_nearest_counter_ions_from_the_empty_site_Å": [2.1, 2.34, 2.44, 3.32]}, "from_the_first_part_to_the_second_Å": [0.59, 1.81, -0.9], "furthest_move_of_a_host_atom": "O, by 0.33 Å"}}, "from_the_last_filled_level_to_the_first_empty_one_on_the_k-mesh_deep_in_A_deep_in_B_and_at_the_lowest_place_eV": {"r²SCAN+rVV10": [3.68, 3.68, 3.65], "HSE06": [4.82, 4.81, 4.79], "with_the_walls_and_no_defect": {"r²SCAN+rVV10": 5.1, "HSE06": 6.25}}, "structure_in_r²SCAN+rVV10": {"about": "The atoms within 3.9 Å of the first-named part of the defect at the lowest of the wall's places, in Å from it.", "atoms": ["Sr 0.000 0.000 0.000", "O 0.590 -0.811 -2.005", "O -1.301 -1.457 1.180", "O 1.356 1.272 1.491", "O 1.308 -1.642 1.191", "O -1.351 1.332 1.500", "O -2.221 0.570 -0.945", "O 2.913 0.553 -0.889", "O -1.947 -2.079 -1.646", "Hf -2.598 2.287 0.111", "Hf 2.498 -0.310 2.413", "O 0.420 -3.375 -0.864", "Hf -2.519 -0.289 2.437", "O 0.669 -0.797 3.409", "Hf 2.681 2.356 0.221", "Hf -0.006 2.653 2.402", "Hf 0.003 -2.605 2.475", "Hf 2.431 -0.341 -2.635", "Hf -0.098 -2.591 -2.675", "Hf -2.362 -2.876 0.221", "Hf -2.629 -0.354 -2.633", "Hf 2.446 -2.944 0.111"]}, "run_times": ["r²SCAN+rVV10 relaxation of the unit cell in our DFT code, with starts or steps proposed by the learned potential PET-MAD, and its Berry phases (12 atoms): 73 s on 8 vCPUs (AMD EPYC).", "r²SCAN+rVV10 relaxations and elastic bands of a clean wall in our DFT code, with starts or steps proposed by the learned potential PET-MAD (84 atoms): 2,595 s on 8 vCPUs (AMD EPYC).", "r²SCAN+rVV10 single points in our DFT code, with a search for lower electronic states, 2 runs (84 to 168 atoms): 558 to 1,245 s each on 8 vCPUs (AMD EPYC).", "r²SCAN+rVV10 relaxations and elastic bands of the clean wall in the defect's cell, in our DFT code, with starts or steps proposed by the learned potential PET-MAD (168 atoms): 2,444 s on 16 vCPUs (AMD EPYC).", "r²SCAN+rVV10 relaxations of the defect with the wall at one place, in our DFT code, with starts or steps proposed by the learned potential PET-MAD, 6 runs (167 atoms): 203 to 343 s each on 16 vCPUs (AMD EPYC, Intel Xeon, Intel Xeon Platinum 8488C).", "r²SCAN+rVV10 relaxations in our DFT code, where the defect's forms at the wall's places differed, from each other's: 9 s on 16 vCPUs (Intel Xeon).", "a search by the learned potential PET-MAD for forms of the defect with one anion moved far, and r²SCAN+rVV10 relaxations in our DFT code of any low ones, 6 runs: 203 to 466 s each on 16 vCPUs (AMD EPYC, AMD EPYC 9755, Intel Xeon, Intel Xeon 6975P-C).", "r²SCAN+rVV10 elastic bands of one step of the wall, in our DFT code, with starts or steps proposed by the learned potential PET-MAD, 3 runs (167 atoms): 1,031 to 2,496 s each on 16 vCPUs (AMD EPYC, Intel Xeon).", "r²SCAN relaxation of the unit cell in our DFT code, with starts or steps proposed by the learned potential PET-MAD, and its Berry phases (12 atoms): 61 s on 8 vCPUs (AMD EPYC).", "r²SCAN single points in our DFT code, with a search for lower electronic states (168 atoms): 1,211 s on 8 vCPUs (AMD EPYC).", "PBEsol relaxation of the unit cell in our DFT code, with starts or steps proposed by the learned potential PET-MAD, and its Berry phases (12 atoms): 63 s on 8 vCPUs (AMD EPYC).", "PBEsol single points in our DFT code, with a search for lower electronic states (168 atoms): 417 s on 8 vCPUs (AMD EPYC).", "LDA relaxation of the unit cell in our DFT code, with starts or steps proposed by the learned potential PET-MAD, and its Berry phases (12 atoms): 55 s on 8 vCPUs (AMD EPYC).", "LDA single points in our DFT code, with a search for lower electronic states (168 atoms): 275 s on 8 vCPUs (AMD EPYC).", "HSE06 relaxation of the unit cell in our DFT code, with starts or steps proposed by the learned potential PET-MAD (12 atoms): 63 s on 8 vCPUs (AMD EPYC).", "HSE06 single points in our DFT code, with a search for lower electronic states (168 atoms): 107 s on one H200.", "r²SCAN+rVV10 single points in our DFT code, with a search for lower electronic states (167 atoms): 5,141 s on 16 vCPUs (Intel Xeon).", "r²SCAN single points in our DFT code, with a search for lower electronic states (167 atoms): 2,010 s on 16 vCPUs (Intel Xeon 6975P-C).", "PBEsol single points in our DFT code, with a search for lower electronic states (167 atoms): 664 s on 16 vCPUs (Intel Xeon Platinum 8488C).", "LDA single points in our DFT code, with a search for lower electronic states (167 atoms): 469 s on 16 vCPUs (Intel Xeon).", "HSE06 single points in our DFT code, with a search for lower electronic states (167 atoms): 15,935 s on 16 vCPUs (Intel Xeon)."]}